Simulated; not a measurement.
{"formula": "SnAtCl", "space_group": "Pnma", "property": "relaxed structure and formation energy", "method": {"name": "r²SCAN+rVV10", "program": "our DFT code", "known_error": "On crystals of molecules or chains in our tests, it missed measured formation enthalpies by 0.07 eV per atom and volumes by 3% on average."}, "notes": ["A learned potential took the relaxation's first steps, and DFT finished it. No distortion of lower symmetry was looked for, except any that an order of spins or orbitals brings, so the crystal may be unstable against one.", "The values with spin–orbit coupling rest on a further run, with no atom moved. All the others leave it out. In our tests on six compounds, our DFT code and VASP differed by 0.01 eV per atom on average in the coupling's effect on the formation energy.", "The hull is built from a list of measured and predicted phases of these elements, in the same method. Most of those were relaxed by a learned potential and then loosely by DFT, which in a few left the potential's cell as it was.", "Our list of phases has no other structure of this formula, so none was compared.", "Nearly all the compounds of At from which the hull is built are copies of like elements' compounds, so a missing competing phase is likelier than usual.", "Spin–orbit coupling, left out unless a result names it, is strong in At. In our r²SCAN tests it raised four astatides' formation energies by 0.2 eV per At atom, lowered KAtF₄'s by as much, and narrowed the astatides' gaps by up to 0.9 eV.", "Astatine has no stable isotope, so this crystal is radioactive.", "The gap in r²SCAN+rVV10 is typically 20 to 30% too narrow, by our tests.", "With spin–orbit coupling a gap in r²SCAN+rVV10 is usually too narrow, so it needn't be nearer the real one than the gap without."], "values": {"formation_energy_eV_per_atom": -0.801, "energy_above_hull_meV_per_atom": 0, "band_gap_eV": 2.28, "gap_is_direct": false, "least_direct_gap_eV": 2.3, "density_g_per_cm3": 6.12, "volume_Å3_per_atom": 32.95, "magnetic_order": "none", "formation_energy_with_spin_orbit_eV_per_atom": -0.748, "band_gap_with_spin_orbit_eV": 1.79, "least_direct_gap_with_spin_orbit_eV": 1.81, "dimensions_of_bonding": 1, "is_polar": false, "nearest_neighbours_Å": {"Sn–Cl": 2.61, "Sn–At": 3.15}, "neighbours": {"Sn": "3 Cl (1 at 2.61 and 2 at 3.03 Å) and 2 At at 3.15 Å", "At": "2 Sn at 3.15 Å (90° apart)", "Cl": "3 Sn (1 at 2.61 and 2 at 3.03 Å)"}, "lowest_mixture_of_other_formulas": [{"formula": "SnCl2", "space_group": "Pnma", "share_of_atoms": 0.5, "formation_energy_eV_per_atom": -1.218, "structure_is_from": "the Materials Project"}, {"formula": "SnAt2", "space_group": "R-3m", "share_of_atoms": 0.5, "formation_energy_eV_per_atom": -0.375, "structure_is_by_analogy": true}], "energy_above_that_mixture_meV_per_atom": -5}, "structure": {"cell": {"a": 8.631, "b": 4.443, "c": 10.313}, "sites": [["Sn", "4c", 0.1392, 0.25, 0.1469], ["At", "4c", 0.4913, 0.25, 0.8333], ["Cl", "4c", 0.3591, 0.25, 0.4476]], "relaxed_in": "r²SCAN+rVV10", "before_relaxation": {"source": "a guess, made by putting other elements into another crystal's structure, with its cell estimated from like compounds, by learned potentials and a fit to DFT's volumes", "space_group": "Pnma", "cell": {"a": 8.941, "b": 4.48, "c": 10.686}, "sites": [["Sn", "4c", 0.1332, 0.25, 0.1398], ["At", "4c", 0.4816, 0.25, 0.8267], ["Cl", "4c", 0.3634, 0.25, 0.4446]]}}, "notes_on_the_results": {"notes": ["Through its 3 Cl, Sn shares edges with 2 Sn, and corners with 2 Sn (Sn–Cl–Sn 94°). That count leaves out At.", "The strongest bonds, judged by their lengths, form chains, and the shortest contact between those is Sn–Cl at 3.03 Å.", "The formation energy is relative to grey Sn, solid At₂ (a calculated form, as the solid has never been made) and Cl₂ molecules.", "The relaxed crystal is itself among the listed phases, one built by analogy with a form of SnICl.", "No moments survive from a start with parallel spins.", "The band gap is indirect, from the zone-boundary point k = (0.5, 0, 0.5) to a point near k = (0.17, 0, 0.47). At their nearest, the two edges' k-points lie 0.24 Å⁻¹ apart. The least direct gap lies at a point near k = (0.23, 0, 0.44). Here k is in the reciprocal axes of the conventional cell."]}, "run_times": {"relaxation_and_ground_state": ["The learned potential PET-MAD, first guess at the structure, which DFT may not use (12 atoms): 9 s on 4 vCPUs (Intel Xeon).", "Our DFT code, r²SCAN+rVV10 single point, 2 runs (12 atoms): 18 s (16 k-points) and 1.9 min (24 k-points, spin-polarised) on 4 vCPUs (Intel Xeon).", "Our DFT code, r²SCAN+rVV10 relaxation (12 atoms, 24 k-points, 24 steps): 12 min on 4 vCPUs (Intel Xeon).", "Our DFT code, r²SCAN+rVV10 relaxation (12 atoms, 108 k-points, 2 steps): 35 s on 16 vCPUs (Intel Xeon).", "Our DFT code, r²SCAN+rVV10 single point with band energies, 3 runs (12 atoms, 45 k-points): from 23 s (bands at 62 k-points) to 24 s (bands at 64 k-points) on 16 vCPUs (Intel Xeon), summing to 70 s.", "Our DFT code, r²SCAN+rVV10 single point with band energies, 3 runs (12 atoms, 45 k-points): from 35 s (bands at 7 k-points) to 50 s (bands at 10 k-points) on 4 vCPUs (Intel Xeon), summing to 2.1 min.", "Our DFT code, r²SCAN+rVV10+SOC single point with band energies, 2 runs (12 atoms, 16 k-points): 1.8 min (bands at 15 k-points) and 27 min (with a search for the band edges over many further k-points) on 16 vCPUs (Intel Xeon).", "Together these used 9.3 vCPU-hours."]}}